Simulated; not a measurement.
{"formula": "Ba2CaCuMn2F14", "space_group": "C2/c", "property": "magnetic ground state among collinear orders", "method": {"name": "r²SCAN+U (U = 3 eV on Cu and 1.7 eV on Mn)", "program": "dft", "known_error": "On oxides and halides with a U in our tests, it told rightly whether a magnet has a net moment or is an antiferromagnet in 158 of 184, missed measured ordered moments by 0.3 μB on average, and gave an order to 10 of 11 that really have none. Its competing phases and elements may have used any of our builds. Put on one zero, their energies agreed within 0.13 meV per atom in nine of ten, but about one magnetic run in fifty ended in another state."}, "notes": ["The moments are spins alone, and a site's is that within a sphere whose radius is about 0.4 of its atom's shortest bond.", "A label such as F2 counts that element's sites, in the structure's order.", "In our tests on five chlorides and bromides, the gap in r²SCAN with a U was up to 1.5 eV too narrow. We have tested no fluoride, whose gap may be several eV too narrow.", "Where Cu is beyond divalent, the gap and the moments can be false: r²SCAN with a U gave both to LaCuO₃, whose films are paramagnetic metals (Wang et al., arXiv:2504.07369, 2025)."], "caution": "Some of these results are doubtful; see the notes after them.", "structure": {"cell": {"a": 13.663, "b": 5.392, "c": 14.866, "beta": 93.47}, "sites": [["Ba", "8f", 0.1887, 0.4425, 0.125], ["Ca", "4e", 0, 0.9276, 0.25], ["Cu", "4a", 0, 0, 0], ["Mn", "8f", 0.1215, 0.4829, 0.3777], ["F", "8f", 0.005, 0.4258, 0.6569], ["F", "8f", 0.0533, 0.0707, 0.1181], ["F", "8f", 0.0827, 0.2879, 0.4906], ["F", "8f", 0.1216, 0.22, 0.2943], ["F", "8f", 0.1366, 0.2351, 0.9537], ["F", "8f", 0.1609, 0.2756, 0.7725], ["F", "8f", 0.2496, 0.082, 0.5915]], "relaxed_in": "r²SCAN+U (U = 3 eV on Cu and 1.7 eV on Mn)", "starting_structure": "a calculated one from the Materials Project"}, "values": {"magnetic_order": "ferrimagnetic", "kind_of_order_is_decided_in_this_method": false, "net_moment_μB_per_formula_unit": 7.0, "magnetisation_T": 0.3, "site_moments_μB": {"Cu": -0.79, "Mn": 3.25, "F2": -0.05, "F6": 0.05}, "list_of_orders": [{"order": "the ground state's order (spins opposed in all of the Cu–Mn pairs at 3.63 Å, none of the Mn–Mn pairs at 4.89 Å and all of the Cu–Mn pairs at 5.38 Å)", "energy_meV_per_magnetic_atom": -11.5}, {"order": "spins opposed in all of the Cu–Mn pairs at 3.63 Å, all of the Mn–Mn pairs at 4.89 Å and all of the Cu–Mn pairs at 5.38 Å", "energy_meV_per_magnetic_atom": -11.5}, {"order": "spins opposed in all of the Cu–Mn pairs at 3.63 Å, none of the Mn–Mn pairs at 4.89 Å and none of the Cu–Mn pairs at 5.38 Å", "energy_meV_per_magnetic_atom": -11.4}, {"order": "parallel spins", "energy_meV_per_magnetic_atom": 0}]}, "ground_state": {"method": "r²SCAN+U", "program": "dft", "energy_above_hull_meV_per_atom": 0}, "notes_on_the_results": {"notes": ["By their coarse meshes of k-points, the list's energies can be several meV off.", "The magnetic order is undecided, since the lowest states are too close to rank with confidence. One of them has opposed spins and no net moment, and the values are for another. Spins are opposed in all of the Cu–Mn pairs at 3.63 Å and in all at 3.77 Å.", "This is the lowest state found from 20 collinear starts. The list's distances and energies, per Cu or Mn atom, are from rougher runs with fewer k-points, on the structure relaxed from parallel spins. With the two compared states relaxed and with the full k-points, this state lies 12.1 meV per Cu or Mn atom below parallel spins. The list leaves out further states, from −11.4 up.", "The electrons with a U may settle in several states, and this is the lowest that a search found in this cell."]}}